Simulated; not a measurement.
{"formula": "Cs4Ca3Cl10", "space_group": "I4/mmm", "property": "Bader charges", "method": {"name": "r²SCAN+rVV10, with Bader's analysis of the density", "program": "our DFT code", "known_error": "In our tests on over 100 crystals, our DFT code's and VASP's mean charges of an element differed by 0.01 e in the median, and by about 0.3 e at most, in perchlorates, where our DFT code's match a calculation with all the electrons."}, "notes": ["A Bader charge is not an oxidation state: in a salt it's usually smaller, and in an alloy it also counts how the atoms share the space.", "Our own script averages the atoms' charges, and gives any maximum of the density on a bond between two like atoms of a non-metal or metalloid to those atoms.", "The remaining notes are on the crystal's structure and ground state.", "The gap of a halide in r²SCAN+rVV10 is typically 25 to 35% too narrow, by our tests."], "values": {"mean_charges_e": {"Cs": 0.88, "Ca": 1.58, "Cl": -0.83}, "mean_basin_volumes_Å3": {"Cs": 39.1, "Ca": 12.6, "Cl": 34.6}}, "structure": {"cell": {"a": 5.356, "c": 38.466}, "sites": [["Cs", "4e", 0, 0, 0.2987], ["Cs", "4e", 0, 0, 0.4314], ["Ca", "2a", 0, 0, 0], ["Ca", "4e", 0, 0, 0.1404], ["Cl", "4c", 0, 0.5, 0], ["Cl", "4e", 0, 0, 0.0699], ["Cl", "4e", 0, 0, 0.2102], ["Cl", "8g", 0, 0.5, 0.1378]], "relaxed_in": "r²SCAN+rVV10", "starting_structure": "a calculated one from the Alexandria database"}, "ground_state": {"method": "r²SCAN+rVV10", "program": "our DFT code", "energy_above_hull_meV_per_atom": 1, "magnetic_order": "none"}, "notes_on_the_results": {"notes": ["The basins leave out 2% of the cell, where the density is under 0.001 electrons per bohr³."]}, "run_times": {"this_property": ["Our DFT code, r²SCAN+rVV10 single point with Bader charges (17 atoms, 81 k-points): 46 s on 4 vCPUs (Intel Xeon)."]}}